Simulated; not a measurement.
{"material": "amorphous B₀.₈Al₀.₂O₁.₅ on Si", "family": "amorphous insulators on silicon, germanium and other cubic channels", "design": {"channel": "Si", "host": "B", "guest": "Al", "share": 0.2, "nitrogen": 0}, "what": "one cell of amorphous B₀.₈Al₀.₂O₁.₅", "formula": "Al10B40O75", "method": "Quenched from the melt with the learned potential PET-MAD, which also gave the vibrations, and relaxed with its cell in r²SCAN (our DFT code). The gap with vibrations is from one snapshot, so its difference from the gap at rest is noisy. A gap is at Γ. It passes over one filled level for every 20 anions, and up to as many empty ones that are spread over fewer than ten atoms. The optical permittivity is from r²SCAN in VASP.", "check_against_measurements": {"summary": "This method failed its check, against internal photoemission from one group on 12 channels and photoemission from seven groups on silicon. Between channels, a change in the insulator's conduction edge over the channel's valence edge was 0.68 eV off (root mean square), where 0.5 was allowed and predicting no change gives 0.70. A change of insulator was 0.69 eV off for electrons, against 0.64, and 0.87 for holes, against 0.92. Without silica, both were about twice as far off as predicting no change. Against internal photoemission, the conduction edges of insulators other than silica lay 0.5 eV too low on silicon, on average, and 0.5 eV too high on germanium. Barriers for holes were 0.7 eV too high on average, and Al₂O₃'s and HfO₂'s on silicon 0.9 to 2.3 eV too high. Nine of the alloy channels weren't compared, SiGe among them. The channel's gap, which the barrier for electrons subtracts, is unchecked, as are the density, the permittivity and the bonds.", "properties": {}}, "caveats": ["By our own rule, a cell is partly crystallised if its cations' strongest Bragg peak is over half a perfect crystal's. Glassy ones have 0.15 to 0.4 of it, and some lie between.", "The hybrid's gaps of these glasses can miss those of real films by about 2 eV either way. Silica's is 9.9 eV against a measured 8.9 (Afanas'ev and Stesmans, 2000)."], "quench_ps": 14.1, "partly_crystallised": false, "density_g_cm3": 1.815, "optical_permittivity_zz": 2.056, "gap_ev": {"r2scan": 5.912, "hse06": 6.995, "dielectric_dependent_pbe0": 10.139, "dielectric_dependent_pbe0_with_vibrations": 9.694}, "cations": {"Al": {"anions_around": 4.2, "median_bond_angstrom": 1.779}, "B": {"anions_around": 3.125, "median_bond_angstrom": 1.374}}, "largest_force_left_ev_angstrom": 0.048, "structure_from_learned_potential": {"lattice_angstrom": [[11.976, 0.0, 0.0], [0.0, 11.976, 0.0], [0.0, 0.0, 11.976]], "sites_fractional": [["B", 0.4998, 0.6125, 0.5328], ["O", 0.387, 0.9193, 0.9779], ["O", 0.6934, 0.9681, 0.3416], ["O", 0.8355, 0.6195, 0.1177], ["B", 0.4149, 0.6456, 0.9366], ["Al", 0.7016, 0.2948, 0.3805], ["O", 0.6429, 0.2474, 0.8795], ["B", 0.4273, 0.19, 0.6333], ["B", 0.3155, 0.3184, 0.3498], ["B", 0.6271, 0.0644, 0.3047], ["B", 0.716, 0.222, 0.7974], ["O", 0.9979, 0.06, 0.261], ["O", 0.7059, 0.2753, 0.6975], ["O", 0.1092, 0.4892, 0.8386], ["O", 0.9491, 0.3948, 0.7667], ["B", 0.1332, 0.0362, 0.4927], ["B", 0.1297, 0.1236, 0.032], ["O", 0.7445, 0.6585, 0.8653], ["B", 0.0955, 0.5254, 0.3908], ["B", 0.8525, 0.4312, 0.719], ["O", 0.4025, 0.7517, 0.8783], ["B", 0.967, 0.1237, 0.1719], ["O", 0.1137, 0.8185, 0.0797], ["O", 0.0114, 0.6818, 0.1813], ["O", 0.4374, 0.5303, 0.586], ["O", 0.038, 0.0003, 0.4444], ["O", 0.6831, 0.2988, 0.063], ["B", 0.4638, 0.8198, 0.5824], ["O", 0.0122, 0.4964, 0.4604], ["O", 0.3463, 0.2485, 0.4348], ["B", 0.3553, 0.5387, 0.6604], ["O", 0.6086, 0.9854, 0.7577], ["O", 0.0399, 0.3034, 0.2258], ["B", 0.7253, 0.3327, 0.6042], ["O", 0.4044, 0.8444, 0.6729], ["O", 0.1833, 0.7095, 0.8459], ["O", 0.4354, 0.4852, 0.1724], ["O", 0.9036, 0.9914, 0.8806], ["O", 0.6389, 0.0961, 0.1828], ["B", 0.8243, 0.0753, 0.8928], ["B", 0.0351, 0.8138, 0.0], ["O", 0.1538, 0.6246, 0.3961], ["O", 0.3286, 0.1406, 0.5949], ["B", 0.7517, 0.0529, 0.4264], ["B", 0.9469, 0.6823, 0.7148], ["B", 0.6166, 0.8844, 0.8048], ["B", 0.3272, 0.335, 0.7396], ["Al", 0.5249, 0.5067, 0.0631], ["Al", 0.2295, 0.5651, 0.8242], ["B", 0.2268, 0.6486, 0.3095], ["O", 0.5086, 0.0543, 0.298], ["O", 0.1448, 0.1907, 0.9387], ["O", 0.3279, 0.6017, 0.2923], ["O", 0.9416, 0.75, 0.0079], ["O", 0.822, 0.4157, 0.1522], ["O", 0.6792, 0.1457, 0.3829], ["Al", 0.8737, 0.46, 0.4669], ["O", 0.8275, 0.3995, 0.6054], ["O", 0.5978, 0.5786, 0.4899], ["B", 0.1372, 0.9532, 0.687], ["Al", 0.659, 0.8778, 0.4565], ["O", 0.6986, 0.745, 0.443], ["O", 0.5403, 0.3975, 0.9651], ["O", 0.3347, 0.138, 0.8992], ["O", 0.7863, 0.5687, 0.4404], ["Al", 0.7389, 0.1646, 0.0987], ["Al", 0.9002, 0.3259, 0.2372], ["O", 0.4481, 0.1032, 0.1059], ["B", 0.9271, 0.6813, 0.1026], ["B", 0.3773, 0.5004, 0.2653], ["O", 0.6765, 0.8038, 0.7468], ["O", 0.2478, 0.2882, 0.8034], ["O", 0.6567, 0.3393, 0.2534], ["O", 0.0193, 0.1249, 0.073], ["B", 0.752, 0.723, 0.7705], ["O", 0.5664, 0.8621, 0.9051], ["B", 0.0193, 0.4857, 0.7757], ["O", 0.1908, 0.8649, 0.7415], ["B", 0.0003, 0.9598, 0.8384], ["B", 0.7859, 0.5204, 0.0818], ["O", 0.0589, 0.8712, 0.8966], ["B", 0.5163, 0.0849, 0.1873], ["B", 0.1324, 0.3488, 0.2708], ["O", 0.371, 0.4156, 0.3435], ["O", 0.665, 0.3331, 0.5127], ["B", 0.696, 0.6323, 0.4568], ["O", 0.302, 0.6334, 0.698], ["Al", 0.595, 0.0215, 0.6202], ["Al", 0.3443, 0.0526, 0.017], ["O", 0.418, 0.2883, 0.6917], ["B", 0.9647, 0.046, 0.3695], ["O", 0.7965, 0.4938, 0.966], ["B", 0.6984, 0.3875, 0.1587], ["O", 0.1927, 0.1226, 0.4505], ["O", 0.505, 0.6352, 0.0001], ["O", 0.197, 0.7325, 0.2353], ["O", 0.5369, 0.9017, 0.5399], ["B", 0.1077, 0.7443, 0.169], ["O", 0.2101, 0.0599, 0.0753], ["O", 0.1316, 0.4578, 0.3049], ["B", 0.4557, 0.8515, 0.9264], ["O", 0.3378, 0.5659, 0.9196], ["O", 0.0192, 0.7667, 0.7343], ["O", 0.4622, 0.7203, 0.5266], ["O", 0.7712, 0.4892, 0.7706], ["B", 0.2453, 0.2023, 0.8812], ["O", 0.2281, 0.2883, 0.2809], ["O", 0.9805, 0.574, 0.7084], ["O", 0.5256, 0.1438, 0.6108], ["Al", 0.3112, 0.7707, 0.7572], ["O", 0.3083, 0.4507, 0.721], ["O", 0.7168, 0.0025, 0.5314], ["B", 0.6176, 0.319, 0.9645], ["O", 0.8377, 0.7103, 0.6959], ["O", 0.8629, 0.1879, 0.1814], ["O", 0.7991, 0.1434, 0.8044], ["O", 0.7755, 0.0806, 0.9922], ["B", 0.7718, 0.5478, 0.8712], ["O", 0.8467, 0.3426, 0.3749], ["B", 0.1123, 0.7881, 0.8012], ["B", 0.2893, 0.1689, 0.4926], ["O", 0.6654, 0.4989, 0.121], ["O", 0.0499, 0.001, 0.7443], ["O", 0.8632, 0.0745, 0.4092], ["O", 0.1707, 0.9791, 0.5851]]}, "structure_after_r2scan": {"lattice_angstrom": [[11.741, 0.349, 0.463], [0.349, 12.295, 0.256], [0.463, 0.256, 12.092]], "sites_fractional": [["B", 0.5441, 0.6187, 0.5763], ["O", 0.4274, 0.9164, 0.973], ["O", 0.7117, 0.9713, 0.3512], ["O", 0.8158, 0.6081, 0.1056], ["B", 0.3814, 0.6479, 0.9584], ["Al", 0.699, 0.2886, 0.3862], ["O", 0.6236, 0.2604, 0.8966], ["B", 0.4401, 0.1898, 0.6324], ["B", 0.2834, 0.3572, 0.3712], ["B", 0.6368, 0.0649, 0.3168], ["B", 0.6857, 0.2386, 0.8009], ["O", 0.0139, 0.0662, 0.2608], ["O", 0.6722, 0.3035, 0.7089], ["O", 0.1106, 0.4817, 0.8183], ["O", 0.9817, 0.4181, 0.6952], ["B", 0.1466, 0.057, 0.4975], ["B", 0.1459, 0.1044, 0.028], ["O", 0.7532, 0.632, 0.8478], ["B", 0.0763, 0.5217, 0.3619], ["B", 0.8678, 0.4244, 0.6952], ["O", 0.3742, 0.7531, 0.8962], ["B", 0.9761, 0.1184, 0.1685], ["O", 0.0601, 0.836, 0.066], ["O", 0.9729, 0.69, 0.1689], ["O", 0.4855, 0.5343, 0.629], ["O", 0.0597, 0.0221, 0.4445], ["O", 0.6712, 0.3009, 0.0749], ["B", 0.4796, 0.8163, 0.5996], ["O", 0.0195, 0.4625, 0.4431], ["O", 0.3245, 0.2928, 0.4558], ["B", 0.3861, 0.5392, 0.6903], ["O", 0.6201, 0.9554, 0.767], ["O", 0.0472, 0.306, 0.2081], ["B", 0.71, 0.3397, 0.608], ["O", 0.4072, 0.8395, 0.6862], ["O", 0.1612, 0.7073, 0.8381], ["O", 0.4167, 0.4864, 0.2035], ["O", 0.8705, 0.9926, 0.855], ["O", 0.651, 0.0967, 0.1943], ["B", 0.801, 0.0851, 0.8789], ["B", 0.9972, 0.8145, 0.9821], ["O", 0.1069, 0.6264, 0.3707], ["O", 0.3471, 0.1496, 0.5867], ["B", 0.7616, 0.0523, 0.4323], ["B", 0.9764, 0.6719, 0.6832], ["B", 0.6363, 0.8496, 0.7958], ["B", 0.3486, 0.3371, 0.7496], ["Al", 0.5032, 0.5101, 0.0857], ["Al", 0.2218, 0.5653, 0.8318], ["B", 0.1801, 0.6709, 0.2891], ["O", 0.5173, 0.0502, 0.3147], ["O", 0.1642, 0.1707, 0.9337], ["O", 0.2895, 0.6328, 0.2644], ["O", 0.9162, 0.7402, 0.9888], ["O", 0.8112, 0.4089, 0.1525], ["O", 0.6803, 0.1429, 0.3928], ["Al", 0.8762, 0.4411, 0.4542], ["O", 0.8212, 0.3894, 0.5974], ["O", 0.656, 0.5955, 0.5525], ["B", 0.1347, 0.9531, 0.6767], ["Al", 0.6836, 0.8765, 0.4668], ["O", 0.7355, 0.7481, 0.4486], ["O", 0.5188, 0.4045, 0.9918], ["O", 0.3688, 0.1389, 0.9128], ["O", 0.809, 0.5649, 0.4233], ["Al", 0.744, 0.1713, 0.1016], ["Al", 0.902, 0.3206, 0.2266], ["O", 0.4625, 0.0777, 0.1207], ["B", 0.8993, 0.6767, 0.0881], ["B", 0.3376, 0.5277, 0.2771], ["O", 0.7212, 0.7897, 0.7327], ["O", 0.2725, 0.2878, 0.8199], ["O", 0.6454, 0.3374, 0.2664], ["O", 0.0294, 0.11, 0.0676], ["B", 0.777, 0.6923, 0.7526], ["O", 0.5682, 0.7972, 0.8744], ["B", 0.052, 0.4943, 0.7287], ["O", 0.1803, 0.859, 0.7297], ["B", 0.9739, 0.9582, 0.8176], ["B", 0.7713, 0.5107, 0.0799], ["O", 0.0275, 0.8678, 0.8767], ["B", 0.5274, 0.0743, 0.2021], ["B", 0.1246, 0.3642, 0.253], ["O", 0.304, 0.4649, 0.3705], ["O", 0.6586, 0.3338, 0.5156], ["B", 0.736, 0.6389, 0.4723], ["O", 0.3187, 0.6309, 0.7164], ["Al", 0.6078, 0.008, 0.6356], ["Al", 0.3718, 0.041, 0.0222], ["O", 0.4288, 0.2901, 0.6793], ["B", 0.9814, 0.0573, 0.3716], ["O", 0.7876, 0.4776, 0.9683], ["B", 0.6856, 0.3846, 0.1677], ["O", 0.1943, 0.1523, 0.468], ["O", 0.4692, 0.6353, 0.0217], ["O", 0.1432, 0.7605, 0.2253], ["O", 0.5547, 0.8953, 0.5562], ["B", 0.0583, 0.7624, 0.1572], ["O", 0.2277, 0.043, 0.0744], ["O", 0.1042, 0.4757, 0.2597], ["B", 0.4615, 0.8297, 0.9191], ["O", 0.305, 0.5743, 0.9427], ["O", 0.0047, 0.7692, 0.7192], ["O", 0.49, 0.7171, 0.5503], ["O", 0.7938, 0.4565, 0.7781], ["B", 0.2723, 0.1953, 0.8892], ["O", 0.2197, 0.3137, 0.2952], ["O", 0.0588, 0.5911, 0.6643], ["O", 0.5396, 0.1319, 0.6296], ["Al", 0.304, 0.7673, 0.7655], ["O", 0.3361, 0.4522, 0.7474], ["O", 0.7315, 0.9952, 0.5377], ["B", 0.6003, 0.3262, 0.9839], ["O", 0.8631, 0.6543, 0.6761], ["O", 0.8695, 0.1868, 0.1771], ["O", 0.7629, 0.1497, 0.7922], ["O", 0.7783, 0.103, 0.9858], ["B", 0.7804, 0.5235, 0.8672], ["O", 0.8452, 0.3324, 0.3673], ["B", 0.0933, 0.7867, 0.7864], ["B", 0.2887, 0.1971, 0.5035], ["O", 0.6487, 0.495, 0.1281], ["O", 0.0354, 0.9992, 0.7265], ["O", 0.873, 0.0794, 0.4129], ["O", 0.1864, 0.9903, 0.5826]]}, "run_times": ["r²SCAN and HSE06 on the channel's crystal in our DFT code (8 atoms): 26 s on 16 vCPUs (Intel Xeon).", "melt, quench and vibrations of the glass with PET-MAD, 6 runs (125 atoms): 2,141 to 2,921 s each on 4 vCPUs (AMD EPYC).", "r²SCAN relaxation of the glass in our DFT code, 6 runs (125 atoms): 354 to 1,582 s each on 16 vCPUs (AMD EPYC, Intel Xeon).", "levels of the glass in our DFT code, once with HSE06 and twice with dielectric-dependent PBE0, 6 runs (125 atoms): 179 to 398 s each on 16 vCPUs (AMD EPYC, Intel Xeon).", "melt and quench of the insulator on the channel with PET-MAD, 10 runs (254 atoms): 858 to 1,445 s each on 16 vCPUs (AMD EPYC, Intel Xeon).", "r²SCAN relaxation of the stack in our DFT code, 10 runs (254 atoms): 155 to 271 s each on 16 vCPUs (AMD EPYC, Intel Xeon)."]}